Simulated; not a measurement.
{"formula": "Y2Pt6ZnB", "space_group": "R-3m", "property": "plasma frequency and Fermi velocity", "method": {"name": "r²SCAN", "program": "The DFT code and BoltzTraP2 26.3.1", "known_error": "In our tests on 28 metals, its plasma frequencies missed the measured ones by 13% in the median and were mostly too high, most of all in the magnets Fe and FeSn, at 1.7 and 2.6 times the measured."}, "notes": ["BoltzTraP2 interpolated the bands from 1030 irreducible k-points. The sums over the Fermi surface are at 300 K, without spin–orbit coupling. The plasma frequency is Drude's, unscreened. All electrons are taken to have one mean free path λ, which isn't calculated. Correlations that make electrons heavier are left out."], "values": {"plasma_frequency_eV": 3.47, "rms_fermi_velocity_1e5_m_per_s": 4.89, "resistivity_times_mean_free_path_1e-16_ohm_m2": 21.5, "lowest_plasma_frequency_eV": 3.33, "highest_plasma_frequency_eV": 3.74, "resistivity_times_mean_free_path_along_best_axis_1e-16_ohm_m2": 19.9, "resistivity_times_mean_free_path_along_worst_axis_1e-16_ohm_m2": 22.4}, "structure": {"cell": {"a": 5.568, "c": 19.557}, "sites": [["Y", "6c", 0, 0, 0.2904], ["Pt", "18h", 0.1625, 0.8375, 0.1007], ["Zn", "3a", 0, 0, 0], ["B", "3b", 0, 0, 0.5]], "relaxed_in": "r²SCAN", "starting_structure": "a calculated one from the Alexandria database"}, "ground_state": {"method": "r²SCAN", "program": "dft", "energy_above_hull_meV_per_atom": 53, "magnetic_order": "none"}, "notes_on_the_results": {"notes": ["The plasma frequency is 3.33 eV in the ab plane and 3.74 along c, with a root mean square of 3.47. On their own k-mesh, these sums have 0.34 states per eV and atom at the Fermi level.", "The resistivity times λ is 22.4 × 10⁻¹⁶ Ω m² in the ab plane and 19.9 along c, with a harmonic mean of 21.5."]}, "run_times": {"this_property": ["r²SCAN single point with band energies (10 atoms, 245 k-points, bands at 58 k-points): 18 s on 4 vCPUs (AMD EPYC).", "r²SCAN single point with band energies, 6 runs (10 atoms, 245 k-points): from 9 s (bands at 144 k-points) to 28 s (bands at 1,030 k-points) on 16 vCPUs (AMD EPYC), summing to 1.9 min.", "BoltzTraP2, band interpolation and Boltzmann transport, 4 runs (10 atoms, 6 bands): from 5 s (58 irreducible k-points) to 10 s (1,030 irreducible k-points) on 4 vCPUs (AMD EPYC), summing to 28 s.", "Together these used 33 vCPU-minutes."]}}